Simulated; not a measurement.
{"formula": "Rb5IO6", "space_group": "C2/m", "property": "relaxed structure and formation energy", "method": {"name": "r²SCAN", "program": "dft", "known_error": "On oxides and halides in our tests, it missed measured formation enthalpies by 0.07 eV per atom and volumes by 1% on average. Its competing phases and elements may have used any of our builds. Put on one zero, their energies agreed within 0.13 meV per atom in nine of ten, but about one magnetic run in fifty ended in another state."}, "notes": ["A learned potential took the relaxation's first steps, and DFT finished it. No distortion of lower symmetry was looked for, except any that an order of spins or orbitals brings, so the crystal may be unstable against one.", "The values with spin–orbit coupling rest on a further run, with no atom moved. All the others leave it out.", "The hull is built from a list of measured and predicted phases of these elements, in the same method. Most of those were relaxed by a learned potential and then loosely by DFT, which in a few left the potential's cell as it was.", "A label such as Rb1 counts that element's sites, in the structure's order.", "The formation energy is relative to bcc Rb, solid I₂ and O₂ molecules.", "Our list of phases has no other structure of this formula, so none was compared.", "The gap in r²SCAN is typically 20 to 30% too narrow, by our tests."], "values": {"formation_energy_eV_per_atom": -1.295, "energy_above_hull_meV_per_atom": 0, "cohesive_energy_eV_per_atom": 3.13, "band_gap_eV": 2.16, "gap_is_direct": false, "least_direct_gap_eV": 2.18, "density_g_per_cm3": 4.57, "volume_Å3_per_atom": 19.69, "magnetic_order": "none", "formation_energy_with_spin_orbit_eV_per_atom": -1.287, "band_gap_with_spin_orbit_eV": 2.16, "least_direct_gap_with_spin_orbit_eV": 2.18, "dimensions_of_bonding": 3, "is_polar": false, "nearest_neighbours_Å": {"I–O": 1.91, "Rb–O": 2.76}, "neighbours": {"Rb1": "6 O (4 at 2.76 and 2 at 3.54 Å) [4 more O at 4.19 to 4.25 Å]", "Rb2": "6 O (2 at 2.76, 2 at 2.79 and 2 at 3.44 Å)", "Rb3": "6 O (2 at 2.84, 2 at 2.86 and 2 at 2.88 Å)", "I": "6 O (2 at 1.91 and 4 at 1.92 Å) [IO₆ octahedron]", "O1": "1 I at 1.91 Å and 5 Rb (2 at 2.76, 2 at 2.86 and 1 at 3.54 Å)", "O2": "1 I at 1.92 Å and 5 Rb (4 at 2.76 to 2.88 and 1 at 3.44 Å)"}, "shortest_distances_of_other_pairs_Å": {"Rb–Rb": 3.76, "Rb–I": 3.77}, "lowest_mixture_of_other_formulas": [{"formula": "Rb3IO5", "space_group": "Cmcm", "share_of_atoms": 0.519, "formation_energy_eV_per_atom": -1.237, "structure_is_from": "the Materials Project"}, {"formula": "Rb2O2", "space_group": "Immm", "share_of_atoms": 0.41, "formation_energy_eV_per_atom": -1.125, "structure_is_from": "the Materials Project"}, {"formula": "Rb6OI4", "space_group": "R-3c", "share_of_atoms": 0.07, "formation_energy_eV_per_atom": -1.573, "structure_is_by_analogy": true}], "energy_above_that_mixture_meV_per_atom": -80}, "structure": {"cell": {"a": 6.769, "b": 11.513, "c": 6.485, "beta": 110.78}, "sites": [["Rb", "2a", 0, 0, 0], ["Rb", "4g", 0, 0.3312, 0], ["Rb", "4h", 0, 0.1657, 0.5], ["I", "2d", 0, 0.5, 0.5], ["O", "4i", 0.3317, 0, 0.6826], ["O", "8j", 0.1774, 0.3824, 0.683]], "relaxed_in": "r²SCAN", "before_relaxation": {"source": "a calculated one from the Alexandria database", "space_group": "C2/m", "cell": {"a": 6.85, "b": 11.768, "c": 6.608, "beta": 110.77}, "sites": [["Rb", "2a", 0, 0, 0], ["Rb", "4g", 0, 0.3377, 0], ["Rb", "4h", 0, 0.1669, 0.5], ["I", "2d", 0, 0.5, 0.5], ["O", "4i", 0.3287, 0, 0.6794], ["O", "8j", 0.177, 0.3833, 0.6836]]}}, "notes_on_the_results": {"notes": ["The relaxed crystal is itself among the listed phases, one built by analogy with a form of Na₅IO₆.", "No moments survive from a start with parallel spins.", "The band gap is indirect, from the zone-boundary point k = (0, 0, 0.5) to Γ. The least direct gap lies at Γ. Here k is in the reciprocal axes of the conventional cell."]}, "run_times": {"relaxation_and_ground_state": ["The learned potential PET-MAD, first guess at the structure, which DFT may not use (12 atoms): 13 s on 4 vCPUs (AMD EPYC).", "r²SCAN single point, 3 runs (12 atoms): from 4 s (3×3×3 k-mesh) to 23 s (180 k-points) on 4 vCPUs, summing to 37 s.", "r²SCAN relaxation (12 atoms, 36 k-points, 5 steps): 12 s on 4 vCPUs (AMD EPYC).", "r²SCAN single point with band energies (12 atoms, 36 k-points, bands at 98 k-points): 9 s on 16 vCPUs (AMD EPYC).", "r²SCAN single point with band energies, 2 runs (12 atoms, 36 k-points): 8 s (bands at 10 k-points) and 12 s (bands at 34 k-points) on 4 vCPUs (AMD EPYC).", "r²SCAN+SOC single point with band energies (12 atoms, 3×3×3 k-mesh, bands at 11 k-points): 8 s on 16 vCPUs (AMD EPYC).", "Together these used 10 vCPU-minutes."]}}